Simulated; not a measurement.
{"formula": "La12Rh6Bi", "space_group": "Im-3", "property": "relaxed structure and formation energy", "method": {"name": "r²SCAN", "program": "dft", "known_error": "On alloys and other crystals with few anions or none in our tests, it missed measured formation enthalpies by 0.05 eV per atom and volumes by 1.5% on average. Its competing phases and elements may have used any of our builds. Put on one zero, their energies agreed within 0.13 meV per atom in nine of ten, but about one magnetic run in fifty ended in another state."}, "notes": ["A learned potential took the relaxation's first steps, and DFT finished it. No distortion of lower symmetry was looked for, except any that an order of spins or orbitals brings, so the crystal may be unstable against one.", "The values with spin–orbit coupling rest on a further run, with no atom moved. All the others leave it out.", "The hull is built from a list of measured and predicted phases of these elements, in the same method. Most of those were relaxed by a learned potential and then loosely by DFT, which in a few left the potential's cell as it was.", "In our tests the cohesive energies of 22 transition metals missed by 0.4 eV per atom on average, and a compound carries its elements' errors in proportion.", "Without spin–orbit coupling, which lowers free atoms of Tl, Pb, Bi and Po, the cohesive energy is too high.", "The states at the Fermi level are averaged over about 0.1 eV.", "The formation energy is relative to double hcp La, fcc Rh and rhombohedral Bi.", "Our list of phases has no other structure of this formula, so none was compared."], "values": {"formation_energy_eV_per_atom": -0.694, "energy_above_hull_meV_per_atom": 24, "cohesive_energy_eV_per_atom": 5.01, "band_gap_eV": 0.0, "states_at_fermi_level_per_eV_per_atom": 0.57, "unenhanced_sommerfeld_coefficient_mJ_per_K2_per_mol_of_atoms": 1.34, "density_g_per_cm3": 7.31, "volume_Å3_per_atom": 29.81, "magnetic_order": "none", "formation_energy_with_spin_orbit_eV_per_atom": -0.688, "band_gap_with_spin_orbit_eV": 0.0, "states_at_fermi_level_with_spin_orbit_per_eV_per_atom": 0.57, "dimensions_of_bonding": 3, "is_polar": false, "nearest_neighbours_Å": {"La–Rh": 2.67, "La–Bi": 3.79}, "neighbours": {"La": "3 Rh (1 at 2.67 and 2 at 3.10 Å), 1 Bi at 3.79 Å and 10 La at 3.82 to 4.02 Å [1 more Rh at 3.76 Å]", "Rh": "6 La (2 at 2.67 and 4 at 3.10 Å) and 1 Rh at 2.91 Å", "Bi": "12 La at 3.79 Å [icosahedron]"}, "lowest_mixture_of_other_formulas": [{"formula": "La5Rh3", "space_group": "P-1", "share_of_atoms": 0.561, "formation_energy_eV_per_atom": -0.67, "structure_is_from": "Alexandria"}, {"formula": "La3RhBi", "space_group": "Pnma", "share_of_atoms": 0.263, "formation_energy_eV_per_atom": -0.918, "structure_is_from": "Alexandria"}, {"formula": "La7Rh3", "space_group": "P6_3mc", "share_of_atoms": 0.175, "formation_energy_eV_per_atom": -0.572, "structure_is_from": "the Materials Project"}], "energy_above_that_mixture_meV_per_atom": 24}, "structure": {"cell": {"a": 10.424}, "sites": [["La", "24g", 0, 0.1843, 0.3135], ["Rh", "12e", 0.1395, 0, 0.5], ["Bi", "2a", 0, 0, 0]], "relaxed_in": "r²SCAN", "before_relaxation": {"source": "a calculated one from the Alexandria database", "space_group": "Im-3", "cell": {"a": 10.427}, "sites": [["La", "24g", 0, 0.1833, 0.3116], ["Rh", "12e", 0.139, 0, 0.5], ["Bi", "2a", 0, 0, 0]]}}, "notes_on_the_results": {"notes": ["The relaxed crystal is itself among the listed phases, one from Alexandria.", "No lower state came from starting with parallel spins."]}, "run_times": {"relaxation_and_ground_state": ["The learned potential PET-MAD, first guess at the structure, which DFT may not use (19 atoms): 12 s on 4 vCPUs (AMD EPYC).", "r²SCAN single point (19 atoms, 3×3×3 k-mesh, spin-polarised): 14 s on 16 vCPUs (AMD EPYC).", "r²SCAN single point, 4 runs (19 atoms): from 17 s (4×4×4 k-mesh, light settings) to 37 s (4×4×4 k-mesh, spin-polarised, light settings) on 4 vCPUs (Intel Xeon), summing to 1.9 min.", "r²SCAN relaxation (19 atoms, 4×4×4 k-mesh, 6 steps): 27 s on 4 vCPUs (Intel Xeon 6975P-C).", "r²SCAN single point with band energies (19 atoms, 5×5×5 k-mesh, bands at 35 k-points): 70 s on 4 vCPUs (Intel Xeon 6975P-C).", "r²SCAN single point with density of states (19 atoms, 32 k-points, 256-point k-mesh for the density of states): 40 s on 4 vCPUs (Intel Xeon 6975P-C).", "r²SCAN+SOC single point with density of states (19 atoms, 32 k-points, 256-point k-mesh for the density of states): 4.3 min on 4 vCPUs (Intel Xeon Platinum 8375C).", "Together these used 38 vCPU-minutes."]}}